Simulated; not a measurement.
{"formula": "Sc2IBr3", "space_group": "C2/m", "property": "relaxed structure and formation energy", "method": {"name": "r²SCAN+rVV10", "program": "dft", "known_error": "On layered crystals in our tests, it missed measured formation enthalpies by 0.08 eV per atom and volumes by 1.9% on average. Its competing phases and elements may have used any of our builds. Put on one zero, their energies agreed within 0.13 meV per atom in nine of ten, but about one magnetic run in fifty ended in another state."}, "notes": ["DFT took every step of the relaxation. No distortion of lower symmetry was looked for, except any that an order of spins or orbitals brings, so the crystal may be unstable against one.", "The values with spin–orbit coupling rest on a further run, with no atom moved and the spins started along c. All the others leave it out.", "The hull is built from a list of measured and predicted phases of these elements, in the same method. Most of those were relaxed by a learned potential and then loosely by DFT, which in a few left the potential's cell as it was.", "In our tests the cohesive energies of 22 transition metals missed by 0.4 eV per atom on average, and a compound carries its elements' errors in proportion.", "A label such as Sc1 counts that element's sites, in the structure's order.", "Our list of phases has no other structure of this formula, so none was compared.", "Its gap is called direct or indirect in the zone of the magnetic cell, which is twice as large as the crystal's primitive cell and folds its bands.", "Without a U, the gap in r²SCAN+rVV10 of a compound with moments on an open d shell can be several times too narrow.", "r²SCAN+rVV10 can choose the wrong magnetic order, or give one to a crystal that really has none."], "caution": "Some of these results are doubtful; see the notes after them.", "values": {"formation_energy_eV_per_atom": -1.641, "energy_above_hull_meV_per_atom": 23, "cohesive_energy_eV_per_atom": 4.03, "band_gap_eV": 0.2, "gap_is_direct": false, "least_direct_gap_eV": 0.24, "density_g_per_cm3": 4.43, "volume_Å3_per_atom": 28.55, "magnetic_order": "antiferromagnetic", "kind_of_order_is_decided_in_this_method": true, "net_moment_μB_per_formula_unit": 0.0, "formation_energy_with_spin_orbit_eV_per_atom": -1.634, "band_gap_with_spin_orbit_eV": 0.2, "dimensions_of_bonding": 2, "is_polar": false, "nearest_neighbours_Å": {"Sc–Br": 2.7, "Sc–I": 2.93}, "neighbours": {"Sc1": "5 Br (1 at 2.70, 2 at 2.75 and 2 at 2.76 Å), 1 I at 3.04 Å and 2 Sc at 3.33 Å [ScBr₅I octahedron, angles 83 to 105°]", "Sc2": "4 Br (1 at 2.73, 2 at 2.74 and 1 at 2.87 Å), 2 I at 2.93 Å and 2 Sc at 3.29 Å [ScBr₄I₂ octahedron, angles 81 to 106°]", "I": "3 Sc (2 at 2.93 and 1 at 3.04 Å)", "Br1": "3 Sc (2 at 2.76 and 1 at 2.87 Å)", "Br2": "3 Sc (1 at 2.73 and 2 at 2.74 Å)", "Br3": "3 Sc (1 at 2.70 and 2 at 2.75 Å)"}, "lowest_mixture_of_other_formulas": [{"formula": "ScBr2", "space_group": "R3m", "share_of_atoms": 0.72, "formation_energy_eV_per_atom": -1.782, "structure_is_from": "Alexandria"}, {"formula": "Sc12I25", "space_group": "P-1", "share_of_atoms": 0.247, "formation_energy_eV_per_atom": -1.326, "structure_is_from": "the Materials Project"}, {"formula": "Sc2Br3", "space_group": "C2/m", "share_of_atoms": 0.033, "formation_energy_eV_per_atom": -1.622, "structure_is_from": "Alexandria"}], "energy_above_that_mixture_meV_per_atom": 23, "lower_form_from_a_second_start": {"space_group": "C2/m", "cell": {"a": 15.974, "b": 3.803, "c": 13.028, "beta": 119.71}, "sites": [["Sc", "4i", 0.2507, 0, 0.1456], ["Sc", "4i", 0.2533, 0, 0.6467], ["I", "4i", 0.0966, 0, 0.2023], ["Br", "4i", 0.117, 0, 0.7144], ["Br", "4i", 0.356, 0, 0.5182], ["Br", "4i", 0.3548, 0, 0.0227]]}}, "structure": {"cell": {"a": 15.211, "b": 3.806, "c": 13.133, "beta": 115.67}, "sites": [["Sc", "4i", 0.2455, 0, 0.1019], ["Sc", "4i", 0.2503, 0, 0.6024], ["I", "4i", 0.1201, 0, 0.2295], ["Br", "4i", 0.1473, 0, 0.741], ["Br", "4i", 0.3851, 0, 0.5168], ["Br", "4i", 0.3855, 0, 0.0276]], "relaxed_in": "r²SCAN+rVV10", "before_relaxation": {"source": "a calculated one from the Alexandria database", "space_group": "C2/m", "cell": {"a": 16.412, "b": 3.847, "c": 13.34, "beta": 113.52}, "sites": [["Sc", "4i", 0.243, 0, 0.1007], ["Sc", "4i", 0.253, 0, 0.6048], ["I", "4i", 0.1281, 0, 0.2343], ["Br", "4i", 0.1609, 0, 0.7488], ["Br", "4i", 0.3709, 0, 0.5067], ["Br", "4i", 0.3744, 0, 0.0246]]}}, "notes_on_the_results": {"notes": ["Through its 1 I and 5 Br, Sc1 shares edges with 6 Sc. Through its 2 I and 4 Br, Sc2 shares edges with 6 Sc.", "The strongest bonds, judged by their lengths, form layers, and the shortest contact between those is Br–Br at 3.71 Å.", "Started from a learned potential's guess instead, DFT relaxes the crystal into another form, with space group C2/m and 28.64 Å³ per atom, which is 13 meV per atom lower, and which the energy above the hull doesn't count. That form is antiferromagnetic, with moments of up to 0.58 μB within atomic spheres.", "Neighbours in that form: Sc1 has 5 Br (2 at 2.75, 2 at 2.76 and 1 at 2.82 Å), 1 I at 2.90 Å and 2 Sc at 3.33 Å [ScBr₅I octahedron, angles 81 to 108°]. Sc2 has 4 Br (1 at 2.73, 2 at 2.75 and 1 at 2.87 Å), 2 I at 2.93 Å and 2 Sc at 3.33 Å [ScBr₄I₂ octahedron, angles 81 to 108°]. I has 3 Sc (1 at 2.90 and 2 at 2.93 Å). Br1 has 3 Sc (1 at 2.73 and 2 at 2.75 Å). Br2 has 3 Sc (2 at 2.75 and 1 at 2.87 Å). Br3 has 3 Sc (2 at 2.76 and 1 at 2.82 Å).", "In that form the strongest bonds, judged by their lengths, form layers, and the shortest contact between those is I–Br at 3.88 Å.", "The other values and the later notes are of the crystal, and not of that form.", "The formation energy is relative to hcp Sc (ferromagnetic in r²SCAN+rVV10, unlike the real metal; the moments lower that metal by about 40 meV per Sc atom), solid I₂ and solid Br₂.", "Spin–orbit coupling changes the gap by at most a third, and on average narrows the direct gaps by under a third of the least one, so the bands are taken not to be inverted by it."]}, "run_times": {"relaxation_and_ground_state": ["The learned potential PET-MAD, first guess at the structure, which DFT may not use (12 atoms): 17 s on 4 vCPUs (AMD EPYC).", "r²SCAN+rVV10 single point, 11 runs (12 atoms): from 15 s (54 k-points, light settings) to 59 s (40 k-points, spin-polarised, light settings) on 4 vCPUs (Intel Xeon), summing to 5.1 min.", "r²SCAN+rVV10 single point, 59 runs (spin-polarised): from 7 s (24 atoms, 20 k-points, light settings) to 55 s (48 atoms, 32 k-points, light settings) on 16 vCPUs, summing to 16 min.", "r²SCAN+rVV10 relaxation, 10 runs (spin-polarised): from 16 s (12 atoms, 36 k-points, 6 steps) to 3.0 min (24 atoms, 160 k-points, 5 steps) on 16 vCPUs, summing to 8.5 min.", "r²SCAN+rVV10 single point (12 atoms, 54 k-points, spin-polarised, light settings): 33 s on 16 vCPUs (Intel Xeon).", "r²SCAN+rVV10 single point with band energies, 5 runs (24 atoms, spin-polarised): from 14 s (20 k-points, bands at 13 k-points) to 3.0 min (160 k-points, bands at 8 k-points) on 16 vCPUs, summing to 10 min.", "r²SCAN+rVV10+SOC single point with band energies, 2 runs (24 atoms, 20 k-points): 41 s (bands at 13 k-points) and 77 s (with a search for the band edges over many further k-points) on 16 vCPUs (Intel Xeon).", "Together these used 10 vCPU-hours."]}}